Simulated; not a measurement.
{"formula": "La3Cu3Sb4", "space_group": "I-43d", "property": "Seebeck coefficient against doping and temperature", "of": {"carriers": "holes"}, "method": {"name": "Boltzmann equation at a constant relaxation time, on HSE06's bands with spin–orbit coupling, as our own script fitted them to its levels and r²SCAN's", "program": "The DFT code and BoltzTraP2 26.3.1", "known_error": "In our tests on 16 doped crystals with gaps under 1 eV in r²SCAN, it missed 66 measured coefficients by 20 μV/K in the median, and nine in ten by under 70."}, "notes": ["BoltzTraP2 interpolated the bands from 51 k-points that symmetry leaves distinct, and misses further points near the edges by about 2 meV.", "The undoped values hang on the gap, and the coefficient above all on the assumption that electrons and holes have the same relaxation time. At 300 K they hold only for a perfect crystal, since a real one's defects can outnumber so few carriers.", "Each mass is that of one parabolic band with as many holes and the same conductivity or Seebeck coefficient. Those are of the holes alone, and count the undoped crystal's own among them.", "While one sign of carrier conducts, the coefficient depends on how the relaxation time changes with energy, and not on its length. The second set of values has scattering in proportion to the density of states, which in doped crystals missed measurements by more, nearly always falling short, and sometimes had the wrong sign.", "The highest power factor is sought among the dopings of 10¹⁷ to 10²¹ per cm³ that give the coefficient the carriers' own sign, and leave the Fermi level within 0.5 eV of the gap.", "Doping only moves the Fermi level in the static crystal's bands, which is crude at 10²¹ per cm³. Phonon drag and polarons are left out, and whether the crystal can be so doped or so heated isn't calculated."], "caution": "Some of these results are doubtful; see the notes after them.", "values": {"net_doping_per_cm3": [1e+18, 1e+19, 1e+20, 1e+21], "seebeck_coefficient_microvolt_per_K": {"300 K": [525, 329, 148, 41], "600 K": [23, 388, 228, 78], "900 K": [-99, 87, 265, 104]}, "seebeck_coefficient_with_scattering_by_density_of_states_microvolt_per_K": {"300 K": [468, 274, 110, 24], "600 K": [-320, 215, 188, 47], "900 K": [-240, -202, 176, 65]}, "conductivity_over_relaxation_time_1e18_per_ohm_m_s": {"300 K": [0.048, 0.47, 4.1, 30], "600 K": [0.13, 0.39, 3.5, 30], "900 K": [0.83, 0.79, 3.3, 28]}, "undoped_seebeck_coefficient_microvolt_per_K": {"300 K": -262, "600 K": -165, "900 K": -117}, "undoped_seebeck_coefficient_with_scattering_by_density_of_states_microvolt_per_K": {"300 K": -642, "600 K": -348, "900 K": -241}, "undoped_conductivity_over_relaxation_time_1e18_per_ohm_m_s": {"300 K": 0.0012, "600 K": 0.14, "900 K": 0.86}, "undoped_carriers_of_each_sign_per_cm3": {"300 K": 7100000000000000.0, "600 K": 1e+18, "900 K": 7.2e+18}, "fermi_level_below_the_valence_band_top_eV": {"300 K": [-0.1, -0.04, 0.04, 0.23], "600 K": [-0.23, -0.13, 0.0, 0.23], "900 K": [-0.27, -0.23, -0.06, 0.21]}, "conductivity_mass_in_electron_masses": {"300 K": [0.59, 0.6, 0.69, 0.95], "600 K": [0.75, 0.76, 0.8, 0.95], "900 K": [0.85, 0.85, 0.87, 1.0]}, "seebeck_mass_in_electron_masses": {"300 K": [1.3, 1.3, 1.3, 1.4], "600 K": [1.3, 1.3, 1.3, 1.3], "900 K": [1.3, 1.3, 1.3, 1.3]}, "highest_power_factor_over_relaxation_time_1e10_W_per_m_K2_s": {"300 K": 8.9, "600 K": 21, "900 K": 34}, "doping_at_that_power_factor_per_cm3": {"300 K": 8e+19, "600 K": 3e+20, "900 K": 5e+20}, "seebeck_coefficient_at_that_power_factor_microvolt_per_K": {"300 K": 164, "600 K": 148, "900 K": 154}, "gap_of_these_bands_eV": 0.4}, "structure": {"cell": {"a": 9.888}, "sites": [["La", "12a", 0.375, 0, 0.25], ["Cu", "12b", 0.875, 0, 0.25], ["Sb", "16c", 0.0779, 0.0779, 0.0779]], "relaxed_in": "r²SCAN", "starting_structure": "a calculated one from the Materials Project"}, "ground_state": {"method": "r²SCAN", "program": "dft", "energy_above_hull_meV_per_atom": 0, "magnetic_order": "none"}, "notes_on_the_results": {"notes": ["The bands are r²SCAN's, corrected by a fit to HSE06's own levels at 33 k-points. Near the edges the fit misses a point that is left out of it by about 7 meV, on average.", "The bands have a gap of 0.40 eV, against a gap of 0.32 eV in r²SCAN with spin–orbit coupling. HSE06 was made self-consistent on a thin k-mesh, which can widen a narrow gap by about 0.05 eV. HSE06 places f bands only roughly, so these results would be unreliable if the narrow f bands of La lay near a band edge, which this calculation doesn't tell.", "Within 0.3 eV of their top, the valence bands have maxima at a point near k = (0.27, 0, 0) (6 valleys) and at Γ (one valley, in one spin–orbit branch, 0.07 eV lower). Here k is in the reciprocal axes of the conventional cell. Valleys with a barrier of under 15 meV between them count as one. Where the coupling parts the spins, a valley that is named for a point may lie beside it.", "The undoped crystal's own electrons and holes change the coefficient by 10 μV/K or more up to 10¹⁹ per cm³ at 600 K and up to 10²⁰ at 900 K, and the second set's often at heavier doping and lower temperature too. Those values, of which some even have their sign reversed, hang on the gap, and on giving electrons and holes the same relaxation time.", "The remaining notes are on the crystal's structure and ground state.", "The ground state's band edges weren't searched for again with spin–orbit coupling, so its gap with that may be too wide.", "In r²SCAN, a gap as narrow as this crystal's is often half the real one, or less."]}, "run_times": {"this_property": ["r²SCAN+SOC single point with band energies, 5 runs (20 atoms, 4×4×4 k-mesh): from 44 s (bands at 3 k-points) to 2.2 min (bands at 41 k-points) on 16 vCPUs (AMD EPYC), summing to 5.7 min.", "Gaussian-process model of a hybrid's correction to the bands, 3 runs: 1 to 2 s each on 4 vCPUs (Intel Xeon), summing to 4 s.", "HSE06+SOC single point with band energies, 5 runs (20 atoms, 2×2×2 k-mesh, bands at 6 k-points, light settings): 2.4 to 3.4 min each on 32 vCPUs (AMD EPYC), summing to 15 min.", "BoltzTraP2, band interpolation and Boltzmann transport (20 atoms, 22 bands, 51 irreducible k-points): 4 s on 4 vCPUs (Intel Xeon).", "BoltzTraP2, band interpolation and search for valleys (20 atoms, 22 bands, 51 irreducible k-points): 2 s on 4 vCPUs (Intel Xeon).", "Together these used 9.4 vCPU-hours."]}}